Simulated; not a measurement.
{"formula": "TlBa2YF8", "space_group": "I-4m2", "property": "refractive index and optical absorption", "method": {"name": "r²SCAN by independent particles, moved to HSE06's gap, without excitons, local fields, phonons or spin–orbit coupling", "program": "dft", "known_error": "In our tests on 54 crystals with direct gaps over 1.2 eV, it missed the refractive index measured below the gap by 3% on average, while Abbe numbers were about a quarter too high, and absorption near the edge was often only half the measured."}, "notes": ["The onsets share the error of HSE06's gap. In our tests on ten halides of Tl or Pb, HSE06 without spin–orbit coupling missed the measured gap by 0.3 eV on average, either way.", "In our tests on five halides of Tl or Pb, HSE06's gap with the coupling was 0.4 to 1.0 eV narrower than the measured one.", "Coordinates of k are in the reciprocal axes of the conventional cell.", "The remaining notes are on the crystal's structure and ground state.", "The gap of a halide in r²SCAN is typically 25 to 35% too narrow, by our tests.", "With spin–orbit coupling a gap in r²SCAN is usually too narrow, so it needn't be nearer the real one than the gap without."], "caution": "Some of these results are doubtful; see the notes after them.", "values": {"refractive_index_at_long_wavelengths": 1.6, "electronic_permittivity": 2.57, "refractive_index_at_589_nm": 1.62, "birefringence_at_long_wavelengths": 0.002, "birefringence_at_589_nm": 0.004, "abbe_number": 52, "onset_of_direct_absorption_at_1_per_μm_eV": 6.01, "onset_above_band_gap_eV": 0.19, "onset_of_direct_absorption_at_10_per_μm_eV": 6.01, "direct_absorption_at_589_nm_per_μm": 0, "efficiency_of_an_ideal_solar_cell_0.5_μm_thick_by_direct_absorption_percent": 0.0}, "structure": {"cell": {"a": 5.955, "c": 12.199}, "sites": [["Tl", "2a", 0, 0, 0], ["Ba", "2b", 0, 0, 0.5], ["Ba", "2c", 0, 0.5, 0.25], ["Y", "2d", 0, 0.5, 0.75], ["F", "16j", 0.2184, 0.2673, 0.6408]], "relaxed_in": "r²SCAN", "starting_structure": "a calculated one from the Alexandria database"}, "ground_state": {"method": "r²SCAN", "program": "dft", "energy_above_hull_meV_per_atom": 61, "magnetic_order": "none"}, "notes_on_the_results": {"notes": ["Every transition is moved up by 0.84 eV, which makes the least direct gap 6.01 eV, as in HSE06. The band gap in HSE06 is 5.82 eV, and without phonons nothing is absorbed between the two.", "The transition across r²SCAN's least direct gap, at the zone-boundary point k = (0.5, 0, 0.5), is allowed: its Kane energy 2|p|²/m is 1.12 eV, as a mean over polarisations (1.6 across c and 0.09 along c).", "The polarisations' onsets lie close together: their spread, from where one reaches 1 per μm to where all do, is 0.05 eV.", "Up to 13 eV, the mean ε₂, smoothed by 0.1 eV, has 6 peaks, of which the lowest in energy and the most prominent are 1.4 at 6.1 eV, 1.9 at 7.9 eV, 2.2 at 9.8 eV and 2.9 at 12.1 eV.", "Spin–orbit coupling, which is left out, narrows the least direct gap by 0.19 eV, and may move the onsets by as much."]}, "run_times": {"this_property": ["HSE06 single point with band energies (12 atoms, 32 k-points, bands at 3 k-points): 23 s on 16 vCPUs (Intel Xeon).", "r²SCAN single point with independent-particle optics (12 atoms, 75 k-points, 109 bands, k·p interpolation between the k-points): 59 s on 4 vCPUs (Intel Xeon).", "r²SCAN single point with independent-particle optics (12 atoms, 75 k-points, 1 k-point for the optics, 42 empty bands): 22 s on 4 vCPUs (Intel Xeon).", "Together these used 12 vCPU-minutes."]}}